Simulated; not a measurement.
{"formula": "ZnIn2Te4", "space_group": "I-4", "property": "relaxed structure and ground state", "method": {"name": "r²SCAN", "program": "ABINIT 10.8.3", "in_general": "The crystal is relaxed with density functional theory in ABINIT, a plane-wave PAW code, using r²SCAN, a meta-GGA functional, with spin. DFT starts from a learned potential's guess (PET-MAD or PET-OMat) where that lies near the starting structure, and from the starting structure too where the guess goes far. A few collinear magnetic orders are tried wherever a moment survives, and the relaxation keeps the starting symmetry unless such an order lowers it. All this is at 0 K, for perfectly ordered crystals, without zero-point energy, spin–orbit coupling, a Hubbard U or long-range dispersion forces. ABINIT's PAW files are the JTH set, which was made with PBE.", "caveats": ["Spin–orbit coupling, which is left out, may narrow this gap. In our tests on 257 tellurides, pooled over methods from PBE and r²SCAN to hybrids and G₀W₀, it took 0.2 eV off the gap in the median, and up to 0.6."]}, "values": {"volume_Å3_per_atom": 34.36, "density_g_per_cm3": 5.56, "formation_energy_eV_per_atom": -0.506, "band_gap_eV": 1.32, "least_direct_gap_eV": 1.32, "magnetic_order": "none"}, "structure": {"cell": {"a": 6.207, "c": 12.483}, "sites": [["Zn", "2a", 0, 0, 0], ["In", "2b", 0, 0, 0.5], ["In", "2c", 0, 0.5, 0.25], ["Te", "8g", 0.2167, 0.2623, 0.8689]], "relaxed_in": "r²SCAN", "starting_structure": "a calculated one from the Materials Project", "before_relaxation": {"space_group": "I-4", "cell": {"a": 6.209, "c": 12.495}, "sites": [["Zn", "2a", 0, 0, 0], ["In", "2b", 0, 0, 0.5], ["In", "2c", 0, 0.5, 0.25], ["Te", "8g", 0.2169, 0.2617, 0.8691]]}}, "notes_on_the_results": {"notes": ["Relaxed ZnIn₂Te₄: space group I-4, 7 atoms in the primitive cell, 34.36 Å³ per atom, 5.56 g/cm³", "Neighbours: Zn has 4 Te at 2.67 Å [ZnTe₄ tetrahedron, angles 104 to 112°]. In1 has 4 Te at 2.82 Å [InTe₄ tetrahedron]. In2 has 4 Te at 2.82 Å [InTe₄ tetrahedron, angles 106 to 116°]. Te has 1 Zn at 2.67 Å and 2 In at 2.82 Å.", "Formation energy: −0.506 eV per atom, from hcp Zn (space group P6_3/mmc), fcc In (space group Fm-3m) and trigonal Te (space group P3_121).", "Magnetism: no moments survive from a start with parallel spins.", "Band gap (r²SCAN): 1.32 eV, direct, at Γ. Spin–orbit coupling, which is left out, may narrow this gap. In our tests on 257 tellurides, pooled over methods from PBE and r²SCAN to hybrids and G₀W₀, it took 0.2 eV off the gap in the median, and up to 0.6."]}, "run_times": {"this_calculation": ["ABINIT, r²SCAN single point, 2 runs (7 atoms): 2.1 min (3×3×3 k-mesh, spin-polarised, light settings) and 2.2 min (75 k-points) on 16 vCPUs (AMD EPYC).", "The learned potential PET-OMat, finite-difference Hessian to precondition DFT's relaxation (7 atoms): 7 s on 4 vCPUs (Intel Xeon).", "ABINIT, r²SCAN relaxation (7 atoms, 3×3×3 k-mesh, 3 steps): 5.2 min on 16 vCPUs (AMD EPYC).", "ABINIT, r²SCAN single point with band energies (7 atoms, 36 k-points, bands at 80 k-points): 3.9 min on 16 vCPUs (AMD EPYC).", "Together these used 3.6 vCPU-hours."]}}